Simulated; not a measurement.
{"formula": "PtTe2", "space_group": "R-3m", "property": "one free layer's structure and bands, and the energy to peel it off the crystal", "method": {"name": "r²SCAN+rVV10, with HSE06 for the gap that is marked so", "program": "dft", "known_error": "In our tests its exfoliation energies lay within the wide scatter of measurements for three crystals and 35% under the one measurement for a fourth, the gaps of 11 monolayers were on average a fifth narrower than tunnelling spectra give on a substrate (which itself narrows them), and the ionisation energies of three dichalcogenides were within 0.15 eV of the usual values on a substrate, so that with the narrow gaps their affinities came out 0.4 to 0.6 eV too large, while wide-gap BN's ionisation energy was 1.5 eV too small. Those tests were all without HSE06."}, "notes": ["Those differ slightly, which adds to the error of any difference between the runs, and can by itself fail a check.", "The layer's other figures leave out spin–orbit coupling.", "The shortest contact between the crystal's layers is Te–Te.", "The layer was relaxed with about 14 Å of vacuum between its images, keeping its symmetry, and wasn't tested for distortions or unstable vibrations. Its cell is converged to about 0.3% by its stress, with any steps made between relaxations in fixed cells.", "The space group and the ground state are the bulk crystal's, as are the sizes of the errors in the later notes, though their warnings about the method hold for the layer too."], "caution": "Some of these results are doubtful; see the notes after them.", "values": {"exfoliation_energy_meV_per_Å2": 21.9, "exfoliation_energy_meV_per_atom": 99, "exfoliation_energy_from_a_better_stacking_meV_per_Å2": 25.5, "layer_band_gap_eV": 0.78, "layer_gap_is_direct": false, "layer_least_direct_gap_eV": 1.34, "layer_valence_top_at": "Γ", "layer_conduction_bottom_at": "a point 0.7 of the way from Γ to K", "layer_band_gap_hse06_eV": 1.04, "layer_band_gap_with_spin_orbit_eV": 0.39, "layer_ionisation_energy_eV": 4.9, "layer_electron_affinity_eV": 4.12, "layer_magnetic_order": "none", "layer_thickness_between_outermost_nuclei_Å": 2.81, "layer_strain_when_freed_percent": {"least": -0.3, "greatest": -0.2}, "layer_spacing_in_the_crystal_Å": 5.97, "shortest_contact_between_layers_Å": 3.9}, "structure": {"free_layer": {"layer_group_in_its_standard_setting": "p-3m1", "cell": {"a": 3.959, "b": 3.959, "gamma": 120.0}, "columns": ["element", "x", "y", "height_Å"], "atoms": [["Pt", 0.0, 0.0, 0.0], ["Te", 0.3333, 0.6667, -1.405], ["Te", 0.6667, 0.3333, 1.405]], "relaxed_in": "r²SCAN+rVV10"}, "bulk_crystal": {"cell": {"a": 3.968, "c": 17.907}, "sites": [["Pt", "3a", 0, 0, 0], ["Te", "6c", 0, 0, 0.2549]], "relaxed_in": "r²SCAN+rVV10", "starting_structure": "a calculated one from the Alexandria database"}}, "ground_state": {"method": "r²SCAN+rVV10", "program": "dft", "energy_above_hull_meV_per_atom": 26, "magnetic_order": "none"}, "notes_on_the_results": {"notes": ["By an estimate from runs of rigid layers, the crystal would gain 3.7 meV/Å² by sliding its layers to another stacking.", "Where the edges lie is less sure than the gap, since other valleys may come close.", "In HSE06, by the DFT code, at the same positions and without spin–orbit coupling, the layer's gap is 1.04 eV, indirect by 0.57 eV. The crystal's gap in HSE06 is zero.", "In the DFT code's r²SCAN+rVV10, the layer's gap is 0.39 eV with spin–orbit coupling and 0.78 eV without.", "The remaining notes are on the crystal's structure and ground state.", "The crystal's relaxation began in space group C2/m with 3 atoms in the primitive cell, and ended within 0.03 Å of the higher symmetry of space group R-3m.", "The crystal lies 26 meV per atom above another structure of this formula, a measured one (COD 1537197) in space group P-3m1."]}, "run_times": {"this_property": ["r²SCAN+rVV10 single point, 5 runs (3 atoms, 2,156 k-points): 10 to 15 s each on 16 vCPUs (AMD EPYC), summing to 62 s.", "r²SCAN+rVV10 single point, 3 runs (3 atoms, cell with vacuum): from 6 s (64 k-points) to 16 s (196 k-points) on 4 vCPUs (AMD EPYC), summing to 29 s.", "r²SCAN+rVV10 relaxation in a fixed cell, 3 runs (3 atoms, 196 k-points, cell with vacuum): from 12 s (4 steps) to 14 s (5 steps) on 4 vCPUs (AMD EPYC), summing to 39 s.", "r²SCAN+rVV10 single point with band energies, 6 runs (3 atoms, 64 k-points, cell with vacuum): from 6 s (bands at 11 k-points) to 16 s (bands at 96 k-points) on 4 vCPUs (AMD EPYC), summing to 60 s.", "HSE06 single point with band energies (3 atoms, 98 k-points, bands at 5 k-points, cell with vacuum): 22 s on 16 vCPUs (AMD EPYC).", "HSE06 single point, 2 runs (3 atoms): 27 s (98 k-points, cell with vacuum) and 29 s (196 k-points) on 16 vCPUs (AMD EPYC).", "HSE06 single point with band energies (3 atoms, 196 k-points, bands at 6 k-points): 60 s on 16 vCPUs (AMD EPYC).", "r²SCAN+rVV10+SOC single point with band energies (3 atoms, 98 k-points, bands at 12 k-points, cell with vacuum): 14 s on 4 vCPUs (AMD EPYC).", "r²SCAN+rVV10+SOC single point with band energies (3 atoms, 98 k-points, with a search for the band edges over many further k-points, cell with vacuum): 9 s on 16 vCPUs (AMD EPYC).", "Together these used 65 vCPU-minutes."]}}